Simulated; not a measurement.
{"formula": "Rb2Zn2AsP", "space_group": "P-6m2", "property": "orbital make-up of the electronic states", "method": {"name": "r²SCAN+rVV10, with Löwdin's projections of the states", "program": "our DFT code", "known_error": "In our tests on 61 crystals, our DFT code and VASP agreed within 0.05 eV on a centre and 1 point on a share nine times in ten, but another choice of orbitals often changes a share by 10 to 60% of itself, and typically moves a centre by 0.1 eV, or by 0.3 for an early metal's d and 0.7 for a metal's p."}, "notes": ["Our DFT code projects the states on free atoms' orbitals, made orthogonal by Löwdin's method, and our own script averages over energy, so counts and shares are approximate.", "A shell's centre is the mean energy of the middle 80% of its filled states, over all its element's atoms, and its marks are the means around their 10% and 90% points. Its count includes its share of the bonds, so a formally empty shell has one too.", "In our tests against measurement (in arXiv:1505.05245 and arXiv:2007.11150), r²SCAN put the d states of Zn and Cd 1.6 to 3.2 eV too high.", "Energies are from the valence-band top, and states are counted down to −17 eV. A shell may have gaps between its marks, so its centre is a mean and needn't be a level. Weight in a distant band can pull a mark far out, and the centre too.", "The shares of the highest filled and the lowest empty state are means over any states that are degenerate with them. Those within 0.3 eV can differ, since a flatter band nearby can outweigh that state.", "These states are calculated without spin–orbit coupling, which would split Rb 4p."], "caution": "Some of these results are doubtful; see the notes after them.", "values": {"filled_shells": {"Rb 4p": {"electrons_per_atom": 6.0, "centre_eV": -12.09, "lower_mark_eV": -12.4, "upper_mark_eV": -11.7}, "Zn 3d": {"electrons_per_atom": 10.0, "centre_eV": -7.21, "lower_mark_eV": -7.4, "upper_mark_eV": -6.9}, "As 4s": {"electrons_per_atom": 1.8, "centre_eV": -10.49, "lower_mark_eV": -11.6, "upper_mark_eV": -6.5}, "As 4p": {"electrons_per_atom": 4.7, "centre_eV": -2.14, "lower_mark_eV": -5.3, "upper_mark_eV": -0.9}, "P 3p": {"electrons_per_atom": 4.7, "centre_eV": -2.22, "lower_mark_eV": -5.2, "upper_mark_eV": -1.0}}, "shares_within_0.3_eV_of_the_valence_band_top_percent": {"As 4p": 82, "Zn 3d": 5, "P 3p": 5, "the rest": 8}, "shares_within_0.3_eV_of_the_conduction_band_bottom_percent": {"As 4s": 3, "As 4p": 2, "P 3p": 2, "the rest": 93}, "shares_of_the_highest_filled_state_percent": {"As 4p": 85, "Zn 3d": 6, "P 3p": 2, "the rest": 7}, "shares_of_the_lowest_empty_state_percent": {"As 4s": 17, "Zn 3d": 1, "the rest": 82}}, "structure": {"cell": {"a": 4.144, "c": 10.777}, "sites": [["Rb", "2g", 0, 0, 0.2472], ["Zn", "1c", "1/3", "2/3", 0], ["Zn", "1f", "2/3", "1/3", 0.5], ["As", "1d", "1/3", "2/3", 0.5], ["P", "1e", "2/3", "1/3", 0]], "relaxed_in": "r²SCAN+rVV10", "starting_structure": "a calculated one from the Open Quantum Materials Database"}, "ground_state": {"method": "r²SCAN+rVV10", "program": "our DFT code", "energy_above_hull_meV_per_atom": 7, "magnetic_order": "none"}, "notes_on_the_results": {"notes": ["The highest energy at which Rb 4p holds most of the states is −11.86 eV, and the next band begins 0.50 eV above that.", "The rest of the states lies in shells that aren't named, such as most elements' outer s, or in no orbital, as between the atoms. At the conduction-band bottom it is so large that the named shells are a poor description. Most metals' empty p shells aren't projected on, so their neighbours' counts and shares take in part of that weight.", "The remaining notes are on the crystal's structure and ground state.", "At its size, the gap in r²SCAN+rVV10 is typically 20 to 40% too narrow, by our tests, and can be under half the real one."]}, "run_times": {"this_property": ["Our DFT code, r²SCAN+rVV10 single point with density of states (6 atoms, 192 k-points, 1,536-point k-mesh for the density of states): 14 s on 16 vCPUs (Intel Xeon)."]}}